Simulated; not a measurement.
{"formula": "KZn(HPO4)(H2PO4)·H2O", "space_group": "P-1", "property": "effective masses", "method": {"name": "r²SCAN without spin–orbit coupling or phonons, as the bare bands' conductivity masses, averaged over each edge's carriers at 300 K", "program": "The DFT code and BoltzTraP2 26.3.1", "known_error": "We have no test on bands as narrow as its holes', whose masses depend strongly on the functional, and whose real carriers often hop as small polarons, while in our tests the electrons' masses of 12 semiconductors were 8% off HSE06's."}, "notes": ["A carrier's mass is the harmonic mean over directions.", "The distance to the next band is the least at one k-point, among the states within 0.1 eV of the edge.", "A density-of-states mass gives the effective density of states at 300 K, and can lie under the conductivity mass where a band isn't parabolic.", "Values are capped at 50 mₑ. A heavier mass is only rough, and the interpolation's noise can make it far too light.", "The remaining notes are on the crystal's structure and ground state.", "The gap in r²SCAN is typically 20 to 30% too narrow, by our tests."], "caution": "The crystal's structure or ground state is in some doubt; see the notes after the results.", "structure": {"cell": {"a": 7.576, "b": 7.809, "c": 7.928, "alpha": 64.64, "beta": 84.81, "gamma": 72.64}, "sites": [["K", "2i", 0.1374, 0.2776, 0.2202], ["Zn", "2i", 0.2595, 0.7321, 0.03], ["H", "2i", 0.1429, 0.7861, 0.4314], ["H", "2i", 0.2034, 0.4209, 0.5703], ["H", "2i", 0.4436, 0.8323, 0.2748], ["H", "2i", 0.4729, 0.7977, 0.542], ["H", "2i", 0.4576, 0.0203, 0.7318], ["P", "2i", 0.0804, 0.1792, 0.7405], ["P", "2i", 0.3799, 0.5488, 0.7452], ["O", "2i", 0.0298, 0.6993, 0.1578], ["O", "2i", 0.0479, 0.9007, 0.3351], ["O", "2i", 0.1615, 0.3122, 0.5608], ["O", "2i", 0.2359, 0.0036, 0.86], ["O", "2i", 0.2594, 0.5655, 0.9068], ["O", "2i", 0.2623, 0.585, 0.5807], ["O", "2i", 0.436, 0.932, 0.3218], ["O", "2i", 0.4747, 0.6546, 0.1865], ["O", "2i", 0.4843, 0.7133, 0.6812]], "relaxed_in": "r²SCAN", "starting_structure": "a measured one from the Crystallography Open Database"}, "values": {"electron_mass_mₑ": 0.54, "electron_masses_by_direction_mₑ": {"at 24° from [1−11]": 0.5, "at 11° from c": 0.54, "at 13° from [110]": 0.58}, "electron_density_of_states_mass_mₑ": 0.53, "effective_density_of_conduction_states_at_300_K_per_cm3": 9.7e+18, "conduction_bottom_at": "Γ", "distance_to_the_next_conduction_band_eV": 2.38, "hole_mass_mₑ": 13, "hole_masses_by_direction_mₑ": {"at 2° from c": 5.2, "at 16° from [1−10]": 27, "at 18° from [11−1]": "over 50"}, "hole_density_of_states_mass_mₑ": 11, "effective_density_of_valence_states_at_300_K_per_cm3": 9.6e+20, "valence_top_at": "Γ", "distance_to_the_next_valence_band_eV": 0.05}, "ground_state": {"method": "r²SCAN", "program": "dft", "energy_above_hull_meV_per_atom": 0, "magnetic_order": "none"}, "notes_on_the_results": {"notes": ["Holes, whose edge lies at Γ: 5.21 mₑ at 2° from c, 27.3 at 16° from [1−10] and 150 at 18° from [11−1], with a harmonic mean of 12.8. Their density-of-states mass, with all bands and valleys, is 11.4 mₑ. At the edge's own wavevector, the next band lies 0.26 eV lower. Among the states within 0.1 eV of the edge, that vertical distance falls to about 0.05 eV.", "The remaining notes are on the crystal's structure and ground state.", "Learned potentials relaxed some other structures of this formula and put them higher, and DFT didn't calculate them, so one may still be lower."]}, "run_times": {"this_property": ["r²SCAN single point with band energies, 5 runs (36 atoms, 3×3×3 k-mesh): from 18 s (bands at 71 k-points) to 40 s (bands at 320 k-points) on 16 vCPUs (AMD EPYC), summing to 2.5 min.", "BoltzTraP2, band interpolation and Boltzmann transport (36 atoms, 6 bands, 578 irreducible k-points): 8 s on 4 vCPUs (AMD EPYC).", "Together these used 40 vCPU-minutes."]}}